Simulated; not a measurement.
{"formula": "AgBi2CuO2S2", "space_group": "P-4m2", "property": "effective masses", "method": {"name": "r²SCAN without spin–orbit coupling or phonons, as the bare bands' conductivity masses, averaged over each edge's carriers at 300 K", "program": "The DFT code and BoltzTraP2 26.3.1", "known_error": "Without spin–orbit coupling, masses in compounds of Tl, Pb, Bi, Po or At can be far off, and in our tests on two lead chalcogenides were about four times the measured ones or more."}, "notes": ["A carrier's mass is the harmonic mean over directions.", "The distance to the next band is the least at one k-point, among the states within 0.1 eV of the edge.", "Spin–orbit coupling on its heavy atoms can change the masses markedly.", "Coordinates of k are in the reciprocal axes of the conventional cell.", "The remaining notes are on the crystal's structure and ground state.", "r²SCAN binds monovalent Cu in oxides too weakly against divalent Cu and the metal, by about 0.1 eV for each Cu atom in our test against measurement. So it makes Cu₂O unstable against CuO and Cu, though the real one is stable.", "The ground state's two gaps alone don't show whether spin–orbit coupling has inverted the bands.", "r²SCAN puts Cu's and Ag's filled d levels too high, so such a compound's gap is typically 0.6 to 1.1 eV too narrow, and can close.", "With spin–orbit coupling a gap in r²SCAN is usually too narrow, unless the bands are inverted, so it needn't be nearer the real one than the gap without."], "values": {"electron_mass_mₑ": 0.31, "electron_masses_by_direction_mₑ": {"in the ab plane": 0.25, "along c": 0.59}, "electron_density_of_states_mass_mₑ": 0.31, "effective_density_of_conduction_states_at_300_K_per_cm3": 4.4e+18, "conduction_bottom_at": "Z", "distance_to_the_next_conduction_band_eV": 0.33, "hole_mass_mₑ": 0.83, "hole_masses_by_direction_mₑ": {"in the ab plane": 0.65, "along c": 2.0}, "hole_density_of_states_mass_mₑ": 2.7, "effective_density_of_valence_states_at_300_K_per_cm3": 1.1e+20, "valence_top_at": "near k = (0.17, 0.17, 0.02)", "distance_to_the_next_valence_band_eV": 0.44}, "structure": {"cell": {"a": 3.895, "c": 8.968}, "sites": [["Ag", "1a", 0, 0, 0], ["Bi", "2g", 0, 0.5, 0.3595], ["Cu", "1b", 0.5, 0.5, 0], ["O", "1c", 0.5, 0.5, 0.5], ["O", "1d", 0, 0, 0.5], ["S", "2g", 0, 0.5, 0.8153]], "relaxed_in": "r²SCAN", "starting_structure": "a calculated one from the Open Quantum Materials Database"}, "ground_state": {"method": "r²SCAN", "program": "dft", "energy_above_hull_meV_per_atom": 38, "magnetic_order": "none"}, "run_times": {"this_property": ["r²SCAN single point with band energies, 3 runs (8 atoms, 192 k-points): from 10 s (bands at 1 k-point) to 26 s (bands at 154 k-points) on 4 vCPUs (AMD EPYC), summing to 56 s.", "r²SCAN single point with band energies, 4 runs (8 atoms, 192 k-points): from 11 s (bands at 203 k-points) to 15 s (bands at 255 k-points) on 16 vCPUs (AMD EPYC), summing to 52 s.", "BoltzTraP2, band interpolation and Boltzmann transport (8 atoms, 5 bands, 622 irreducible k-points): 25 s on 4 vCPUs (AMD EPYC).", "Together these used 19 vCPU-minutes."]}}